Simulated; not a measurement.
{"formula": "CaRuZn", "space_group": "Imma", "property": "surface energy and work function", "of": {"face": "(0 1 1)", "terminations": ["Zn, with Ca at 0.59 Å beneath it as cut", "Ca, with Ru2Zn at 1.63 Å beneath it as cut"]}, "method": {"name": "r²SCAN on a slab", "program": "dft", "known_error": "In our r²SCAN tests, work functions were 0.2 eV too low on average and up to 0.7 (37 faces of 16 crystals), and five elements' mean surface energies within 21% of measurement; compounds' are untested."}, "notes": ["The surface stress is rough: in our test on one face of a metal, it went from 0.8 to 1.9 N/m with the mesh and the thickness.", "The cut breaks 20.6 Ca–Zn (3.05 to 3.24 Å), 16.5 Ca–Ru (3.18 Å), 12.4 Ca–Ca (3.26 to 3.29 Å), 8.2 Ru–Zn (2.68 Å) and 4.1 Zn–Zn (2.73 Å) bonds per nm², for the two new faces together.", "The slab's two sides differ, so its energy and stress are their means, and any pair of numbers is in the order of the terminations.", "The slab is bare and stoichiometric. A learned potential (PET-OMat) chose its cut and starting positions, from which r²SCAN relaxed it, with its middle held. A reconstruction may have been missed, and no other thickness was tried."], "values": {"mean_surface_energy_J_per_m2": 1.04, "work_function_eV": [3.42, 1.97], "mean_tensile_surface_stress_averaged_over_directions_N_per_m": 2.5, "outer_atoms_move_out_from_slab_middle_A": [{"Zn": -0.18}, {"Ca": 0.01}]}, "structure": {"cell": {"a": 5.154, "b": 5.453, "c": 7.675}, "sites": [["Ca", "4e", 0, 0.25, 0.617], ["Ru", "4c", 0.25, 0.25, 0.25], ["Zn", "4a", 0, 0, 0]], "relaxed_in": "r²SCAN", "starting_structure": "a calculated one from the Alexandria database", "slab": {"atoms": 18, "thickness_A": 13.3, "surface_cell": {"a": 5.15, "b": 5.37, "gamma": 61.3}}}, "ground_state": {"method": "r²SCAN", "program": "dft", "energy_above_hull_meV_per_atom": 0, "magnetic_order": "none"}, "notes_on_the_results": {"notes": ["Another cut of this face gives 1.0 J/m²."]}, "run_times": {"this_property": ["The learned potential PET-OMat, first guess at the structure, which DFT may not use (6 atoms): 7 s on 4 vCPUs (AMD EPYC).", "The learned potential PET-OMat, screening and relaxations of candidate slabs, 3 runs (at most 112 atoms): from 32 s (1 face) to 3.7 min (12 faces) on 16 vCPUs (Intel Xeon), summing to 4.8 min.", "r²SCAN relaxation in a fixed cell, 6 runs (cell with vacuum): from 25 s (18 atoms, 49 k-points, 5 steps) to 81 s (48 atoms, 28 k-points, 7 steps) on 16 vCPUs, summing to 4.9 min.", "r²SCAN single point, 11 runs: from 15 s (6 atoms, 1,936 k-points) to 79 s (48 atoms, 60 k-points, cell with vacuum) on 16 vCPUs, summing to 8.1 min.", "r²SCAN single point (6 atoms, 1,815 k-points): 50 s on 4 vCPUs (AMD EPYC).", "Together these used 4.8 vCPU-hours.", "These runs were for 6 cuts of its faces together."]}}